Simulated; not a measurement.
{"formula": "K2NpCl7", "space_group": "C2/c", "property": "Bader charges", "method": {"name": "r²SCAN+U (U = 1 eV on Np), with Bader's analysis of the density", "program": "our DFT code", "known_error": "In our tests on over 100 crystals, our DFT code's and VASP's mean charges of an element differed by 0.01 e in the median, and by about 0.3 e at most, in perchlorates, where our DFT code's match a calculation with all the electrons."}, "notes": ["Sites are numbered by element in the order of the structure's list, and are given only where an element's atoms differ by 0.05 e or more.", "A Bader charge is not an oxidation state: in a salt it's usually smaller, and in an alloy it also counts how the atoms share the space.", "Our own script averages the atoms' charges, and gives any maximum of the density on a bond between two like atoms of a non-metal or metalloid to those atoms.", "The values leave out spin–orbit coupling.", "The remaining notes are on the crystal's structure and ground state.", "The ground state's moments on neptunium are the spins alone, without the orbital moments that spin–orbit coupling brings. The real moments on neptunium, and their order, may be quite different, or they may vanish.", "r²SCAN+U can choose the wrong magnetic order, or give one to a crystal that really has none."], "caution": "The crystal's structure or ground state is in some doubt; see the notes after the results.", "structure": {"cell": {"a": 16.767, "b": 8.417, "c": 11.563, "beta": 128.64}, "sites": [["K", "8f", 0.1985, 0.0623, 0.3007], ["Np", "4e", 0, 0.623, 0.25], ["Cl", "4e", 0, 0.9352, 0.25], ["Cl", "8f", 0.0825, 0.3462, 1.0209], ["Cl", "8f", 0.1217, 0.3655, 0.3672], ["Cl", "8f", 0.1663, 0.3039, 0.7815]], "relaxed_in": "r²SCAN+U (U = 1 eV on Np)", "starting_structure": "a calculated one from the Alexandria database"}, "values": {"mean_charges_e": {"K": 0.89, "Np": 2.45, "Cl": -0.6}, "charges_of_unlike_sites_e": {"Cl1": -0.61, "Cl2": -0.52, "Cl3": -0.64, "Cl4": -0.64}, "mean_basin_volumes_Å3": {"K": 21.9, "Np": 17.1, "Cl": 32.4}}, "ground_state": {"method": "r²SCAN+U", "program": "our DFT code", "energy_above_hull_meV_per_atom": 119, "magnetic_order": "ferromagnetic", "kind_of_order_is_decided_in_this_method": false}, "notes_on_the_results": {"notes": ["The basins leave out 10% of the cell, where the density is under 0.001 electrons per bohr³.", "The remaining notes are on the crystal's structure and ground state.", "Started from a learned potential's guess instead, DFT relaxes the crystal into another form, with space group C2/c and 30.46 Å³ per atom, which is 26 meV per atom lower, and which the energy above the hull doesn't count.", "The magnetic order is undecided, since the lowest states are too close to rank with confidence."]}, "run_times": {"this_property": ["Our DFT code, r²SCAN+U single point with Bader charges (20 atoms, 72 k-points, spin-polarised): 1.9 min on 16 vCPUs (Intel Xeon)."]}}